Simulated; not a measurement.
{"formula": "KSr2TiCl8", "space_group": "P2/m", "property": "magnetic ground state among collinear orders", "method": {"name": "r²SCAN+U+rVV10 (U = 1.4 eV on Ti)", "program": "dft", "known_error": "On oxides and halides with a U in our tests, it told rightly whether a magnet has a net moment or is an antiferromagnet in 158 of 184, missed measured ordered moments by 0.3 μB on average, and gave an order to 10 of 11 that really have none. Its competing phases and elements may have used any of our builds. Put on one zero, their energies agreed within 0.13 meV per atom in nine of ten, but about one magnetic run in fifty ended in another state."}, "notes": ["The moments are spins alone, and a site's is that within a sphere whose radius is about 0.4 of its atom's shortest bond.", "In our tests on five chlorides and bromides, the gap in r²SCAN with a U was up to 1.5 eV too narrow.", "A U can give moments to a compound with one d electron that really has none, as it does the metal SrVO₃, and VO₂, whose ions really pair."], "caution": "Some of these results are doubtful; see the notes after them.", "values": {"magnetic_order": "ferromagnetic", "kind_of_order_is_decided_in_this_method": false, "net_moment_μB_per_formula_unit": 1.0, "magnetisation_T": 0.033, "site_moments_μB": {"Ti": 0.84}, "list_of_orders": [{"order": "spins opposed in all of the Ti–Ti pairs at 6.26 Å, all at 6.47 Å and all at 8.71 Å", "energy_meV_per_magnetic_atom": -0.3}, {"order": "spins opposed in all of the Ti–Ti pairs at 6.26 Å, all at 6.47 Å and none at 8.71 Å", "energy_meV_per_magnetic_atom": -0.3}, {"order": "spins opposed in all of the Ti–Ti pairs at 6.26 Å, none at 6.47 Å and all at 8.71 Å", "energy_meV_per_magnetic_atom": -0.1}, {"order": "spins opposed in all of the Ti–Ti pairs at 6.26 Å, none at 6.47 Å and none at 8.71 Å", "energy_meV_per_magnetic_atom": -0.1}, {"order": "parallel spins", "energy_meV_per_magnetic_atom": 0}]}, "structure": {"cell": {"a": 6.259, "b": 8.712, "c": 6.471, "beta": 89.8}, "sites": [["K", "1a", 0, 0, 0], ["Sr", "2l", 0.5, 0.2554, 0.5], ["Ti", "1b", 0, 0.5, 0], ["Cl", "2m", 0.2554, 0, 0.624], ["Cl", "2n", 0.2293, 0.5, 0.6804], ["Cl", "4o", 0.2282, 0.3017, 0.1423]], "relaxed_in": "r²SCAN+U+rVV10 (U = 1.4 eV on Ti)", "starting_structure": "a calculated one from the Alexandria database"}, "ground_state": {"method": "r²SCAN+U+rVV10", "program": "dft", "energy_above_hull_meV_per_atom": 83}, "notes_on_the_results": {"notes": ["By their coarse meshes of k-points, the list's energies can be several meV off.", "The lowest orders that were compared lie within 1 meV per magnetic atom of each other, so in this method the crystal would order only below about 10 K, if at all, unless other pairs of spins couple more strongly.", "The magnetic order is undecided, since the lowest states are too close to rank with confidence. One of them has opposed spins and no net moment, and the values are for another.", "No state is clearly lower than this one, of those found from nine collinear starts. The list's distances and energies, per Ti, are from rougher runs with fewer k-points, on the structure relaxed from parallel spins. With the full k-points, and relaxed only where that promised a gain, the best other state lies 0.2 meV per Ti lower. That is so slight that parallel spins are shown by convention. The gap depends on the order: in r²SCAN+U+rVV10 and on the same k-points, another state, with opposed spins and no net moment, has a gap that is 0.15 eV wider. The list leaves out further states, from −0.1 up.", "The electrons with a U may settle in several states, and this is the lowest that a search found in this cell."]}}